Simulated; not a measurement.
{"formula": "C18H16O3", "space_group": "P2_1", "property": "relaxed structure and formation energy", "method": {"name": "r²SCAN+rVV10", "program": "dft", "known_error": "On molecular and organic crystals with hydrogen in our tests, none with a Hubbard U, it put 14 formation energies 0.1 eV per atom below their measured enthalpies, and made volumes 5% too small, on average. Its competing phases and elements may have used any of our builds. Put on one zero, their energies agreed within 0.13 meV per atom in nine of ten, but about one magnetic run in fifty ended in another state."}, "notes": ["The hull is built from a list of measured and predicted phases of these elements, in the same method. Most of those were relaxed by a learned potential and then loosely by DFT, which in a few left the potential's cell as it was.", "The formation energy leaves out zero-point energy, which matters with so much hydrogen.", "The cohesive energy is relative to free atoms, and not to free molecules.", "An organic compound can lie far above the hull and still keep, since its bonds change only over high barriers.", "The groups are judged by their atoms' distances, and leave out bonds to metals.", "A label such as C1 counts that element's sites, in the structure's order.", "The formation energy is relative to graphite, H₂ molecules and O₂ molecules.", "Our list of phases has no other structure of this formula, so none was compared.", "In a crystal of molecules, the gap in r²SCAN+rVV10 was typically 35 to 45% narrower than by G₀W₀ in our tests."], "structure": {"cell": {"a": 3.865, "b": 9.669, "c": 17.703, "beta": 92.15}, "sites": [["C", "2a", 0.0045, 0, 0.0735], ["C", "2a", 0.0144, 0.0466, 0.3561], ["C", "2a", 0.0497, 0.0296, 0.4334], ["C", "2a", 0.0727, 0.969, 0.9989], ["C", "2a", 0.1252, 0.9141, 0.1315], ["C", "2a", 0.1491, 0.165, 0.3224], ["C", "2a", 0.2183, 0.1289, 0.4797], ["C", "2a", 0.2419, 0.106, 0.5603], ["C", "2a", 0.2637, 0.8515, 0.9826], ["C", "2a", 0.2601, 0.2869, 0.209], ["C", "2a", 0.321, 0.265, 0.367], ["C", "2a", 0.3136, 0.7949, 0.1153], ["C", "2a", 0.3537, 0.246, 0.4444], ["C", "2a", 0.3808, 0.7644, 0.0401], ["C", "2a", 0.4008, 0.1543, 0.6925], ["C", "2a", 0.3957, 0.1884, 0.6134], ["C", "2a", 0.4538, 0.7411, 0.2527], ["C", "2a", 0.4545, 0.7022, 0.1752], ["H", "2a", 0.0212, 0.5353, 0.0468], ["H", "2a", 0.057, 0.4381, 0.5406], ["H", "2a", 0.1217, 0.4709, 0.6791], ["H", "2a", 0.0666, 0.9402, 0.189], ["H", "2a", 0.1494, 0.5899, 0.9133], ["H", "2a", 0.1184, 0.0123, 0.58], ["H", "2a", 0.1645, 0.3861, 0.2289], ["H", "2a", 0.1917, 0.2739, 0.1493], ["H", "2a", 0.2963, 0.0356, 0.7711], ["H", "2a", 0.3259, 0.8303, 0.9245], ["H", "2a", 0.3441, 0.8381, 0.2703], ["H", "2a", 0.431, 0.3562, 0.3417], ["H", "2a", 0.4917, 0.3237, 0.4779], ["H", "2a", 0.4673, 0.1735, 0.972], ["H", "2a", 0.4756, 0.7841, 0.401], ["H", "2a", 0.4592, 0.7821, 0.7819], ["O", "2a", 0.1002, 0.1742, 0.2467], ["O", "2a", 0.2597, 0.0356, 0.7123], ["O", "2a", 0.4153, 0.0872, 0.8439]], "relaxed_in": "r²SCAN+rVV10", "before_relaxation": {"source": "a measured one from the Crystallography Open Database", "space_group": "P2_1", "cell": {"a": 3.975, "b": 9.79, "c": 17.958, "beta": 92.91}, "sites": [["C", "2a", 0.0218, 0, 0.0734], ["C", "2a", 0.0232, 0.0512, 0.3577], ["C", "2a", 0.0548, 0.0343, 0.4344], ["C", "2a", 0.0827, 0.9669, 0.9997], ["C", "2a", 0.1465, 0.9169, 0.1314], ["C", "2a", 0.1573, 0.1671, 0.325], ["C", "2a", 0.2208, 0.1319, 0.4804], ["C", "2a", 0.2413, 0.1095, 0.5611], ["C", "2a", 0.2669, 0.8504, 0.9845], ["C", "2a", 0.2682, 0.2866, 0.2125], ["C", "2a", 0.3257, 0.2659, 0.3693], ["C", "2a", 0.3293, 0.7991, 0.1163], ["C", "2a", 0.3556, 0.2471, 0.4462], ["C", "2a", 0.3876, 0.7663, 0.0421], ["C", "2a", 0.3915, 0.1568, 0.6929], ["C", "2a", 0.3921, 0.1904, 0.6135], ["C", "2a", 0.467, 0.7446, 0.253], ["C", "2a", 0.47, 0.7084, 0.1764], ["H", "2a", 0.007, 0.5252, 0.0395], ["H", "2a", 0.034, 0.4592, 0.543], ["H", "2a", 0.09, 0.4872, 0.6734], ["H", "2a", 0.103, 0.9432, 0.1817], ["H", "2a", 0.112, 0.5782, 0.9159], ["H", "2a", 0.142, 0.0282, 0.5777], ["H", "2a", 0.193, 0.3722, 0.2296], ["H", "2a", 0.216, 0.2702, 0.1568], ["H", "2a", 0.292, 0.0482, 0.778], ["H", "2a", 0.315, 0.8302, 0.9329], ["H", "2a", 0.361, 0.8272, 0.2661], ["H", "2a", 0.42, 0.3482, 0.3464], ["H", "2a", 0.475, 0.3212, 0.4741], ["H", "2a", 0.481, 0.1872, 0.9688], ["H", "2a", 0.488, 0.7722, 0.3969], ["H", "2a", 0.496, 0.7842, 0.7785], ["O", "2a", 0.109, 0.1755, 0.2493], ["O", "2a", 0.2522, 0.0411, 0.7115], ["O", "2a", 0.3984, 0.0953, 0.8429]]}}, "values": {"formation_energy_eV_per_atom": -0.149, "energy_above_hull_meV_per_atom": 197, "cohesive_energy_eV_per_atom": 5.14, "band_gap_eV": 2.01, "gap_is_direct": true, "least_direct_gap_eV": 2.01, "density_g_per_cm3": 1.41, "volume_Å3_per_atom": 8.94, "magnetic_order": "none", "covalent_groups_of_non_metals_per_formula_unit": {"C18H16O3": 1}, "dimensions_of_bonding": 0, "is_polar": true, "nearest_neighbours_Å": {"H–O": 1.05, "C–H": 1.08, "C–O": 1.27, "C–C": 1.35}, "neighbours": {"C1, C2, C3, C4, C5, C8, C9, C11, C13, C14, C16 and C17": "1 H at 1.08 to 1.09 Å and 2 C at 1.35 to 1.44 Å (C–C–C 119 to 127°)", "C6, C15 and C18": "1 O at 1.27 to 1.35 Å and 2 C at 1.39 to 1.48 Å", "C7 and C12": "3 C at 1.40 to 1.48 Å", "C10": "3 H at 1.09 Å and 1 O at 1.43 Å", "H1, H2, H3, H4, H5, H6, H7, H8, H10, H11, H12, H13, H14, H15 and H16": "1 C at 1.08 to 1.09 Å", "H9": "1 O at 1.05 Å, facing 1 O at 1.44 Å (O–H···O 157°)", "O1": "2 C at 1.35 and 1.43 Å (118° apart)", "O2": "1 H at 1.05 Å and 1 C at 1.32 Å", "O3": "1 C at 1.27 Å"}, "lowest_mixture_of_other_formulas": [{"formula": "C", "share_of_atoms": 0.419}, {"formula": "CH4", "space_group": "I-43m", "share_of_atoms": 0.338, "formation_energy_eV_per_atom": -0.258, "structure_is_from": "the Materials Project"}, {"formula": "H2O", "space_group": "R-3", "share_of_atoms": 0.243, "formation_energy_eV_per_atom": -1.067, "structure_is_from": "the Materials Project"}], "energy_above_that_mixture_meV_per_atom": 197}, "measured": ["Measured at 105 K: a = 3.975 Å, b = 9.790 Å, c = 17.958 Å and β = 92.91° (Acta Crystallographica E, 2005; COD 2206684). The relaxed volume is 5.3% smaller. In the measured cell, the relaxed fractional coordinates put every atom but H within 0.09 Å of its measured place, and every H within 0.22 Å. A measured place of H is often rough, above all where it was found with X-rays, which hardly see H and put it too near the atom that it is bonded to."], "notes_on_the_results": {"notes": ["DFT reaches this structure both by itself and after a learned potential has taken the relaxation's first steps. No distortion of lower symmetry was looked for, except any that an order of spins or orbitals brings, so the crystal may be unstable against one.", "Its volume ends 5% smaller than in the measured structure from which it began. The calculation leaves out thermal and zero-point expansion.", "The strongest bonds, judged by their lengths, form separate C₁₈H₁₆O₃ groups, and the shortest contact between those is H–H at 2.29 Å. Between atoms other than H it is C–O at 3.24 Å.", "No moments survive from a start with parallel spins.", "The band gap is direct, at the zone-boundary point k = (0, 0, 0.5). Here k is in the reciprocal axes of the conventional cell."]}, "run_times": {"relaxation_and_ground_state": ["The learned potential PET-MAD, first guess at the structure, which DFT may not use (74 atoms): 41 s on 4 vCPUs (Intel Xeon).", "r²SCAN+rVV10 single point, 2 runs (74 atoms, 16 k-points, spin-polarised): 30 to 33 s each on 16 vCPUs (Intel Xeon).", "r²SCAN+rVV10 relaxation, 5 runs (74 atoms): from 19 s (16 k-points, 2 steps) to 74 s (16 k-points, 15 steps) on 16 vCPUs (Intel Xeon), summing to 3.6 min.", "r²SCAN+rVV10 single point with band energies, 2 runs (74 atoms, 16 k-points): 30 s (bands at 17 k-points) and 77 s (bands at 56 k-points) on 16 vCPUs (Intel Xeon).", "Together these used 1.8 vCPU-hours."]}}